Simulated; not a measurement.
{"formula": "Ba6Rh2PtAu", "space_group": "R3", "property": "relaxed structure and formation energy", "method": {"name": "r²SCAN", "program": "our DFT code", "known_error": "On alloys and other crystals with few anions or none in our tests, it missed measured formation enthalpies by 0.05 eV per atom and volumes by 1.5% on average. Its competing phases and elements may have used any of our builds. Put on one zero, their energies agreed within 0.13 meV per atom in nine of ten, but about one magnetic run in fifty ended in another state."}, "notes": ["A learned potential took the relaxation's first steps, and DFT finished it. No distortion of lower symmetry was looked for, except any that an order of spins or orbitals brings, so the crystal may be unstable against one.", "The values with spin–orbit coupling rest on a further run, with no atom moved. All the others leave it out. In our tests on six compounds, our DFT code and VASP differed by 0.01 eV per atom on average in the coupling's effect on the formation energy.", "The hull is built from a list of measured and predicted phases of these elements, in the same method. Most of those were relaxed by a learned potential and then loosely by DFT, which in a few left the potential's cell as it was.", "In our tests the cohesive energies of 22 transition metals missed by 0.4 eV per atom on average, and a compound carries its elements' errors in proportion.", "The states at the Fermi level are averaged over about 0.1 eV.", "A label such as Ba1 counts that element's sites, in the structure's order.", "The formation energy is relative to bcc Ba, fcc Rh, fcc Pt and fcc Au.", "Our list of phases has no other structure of this formula, so none was compared."], "values": {"formation_energy_eV_per_atom": -0.42, "energy_above_hull_meV_per_atom": 68, "cohesive_energy_eV_per_atom": 3.64, "band_gap_eV": 0.0, "states_at_fermi_level_per_eV_per_atom": 0.68, "unenhanced_sommerfeld_coefficient_mJ_per_K2_per_mol_of_atoms": 1.6, "density_g_per_cm3": 6.1, "volume_Å3_per_atom": 38.68, "magnetic_order": "none", "formation_energy_with_spin_orbit_eV_per_atom": -0.397, "band_gap_with_spin_orbit_eV": 0.0, "states_at_fermi_level_with_spin_orbit_per_eV_per_atom": 0.69, "dimensions_of_bonding": 3, "is_polar": true, "nearest_neighbours_Å": {"Ba–Rh": 3.0, "Ba–Pt": 3.14, "Ba–Au": 3.29}, "neighbours": {"Ba1": "2 Rh at 3.03 and 3.21 Å, 1 Pt at 3.14 Å and 1 Au at 3.33 Å", "Ba2": "2 Rh at 3.00 and 3.21 Å, 1 Pt at 3.15 Å and 1 Au at 3.29 Å", "Rh1": "6 Ba (3 at 3.00 and 3 at 3.21 Å) [octahedron, angles 86 to 95°]", "Rh2": "6 Ba (3 at 3.03 and 3 at 3.21 Å) [octahedron, angles 81 to 95°]", "Pt": "6 Ba (3 at 3.14 and 3 at 3.15 Å) [octahedron, angles 83 to 99°]", "Au": "6 Ba (3 at 3.29 and 3 at 3.33 Å) [octahedron, angles 82 to 100°]"}, "lowest_mixture_of_other_formulas": [{"formula": "Ba5RhAu2", "space_group": "Pbam", "share_of_atoms": 0.4, "formation_energy_eV_per_atom": -0.512, "structure_is_by_analogy": true}, {"formula": "Ba2Pt", "space_group": "R-3m", "share_of_atoms": 0.3, "formation_energy_eV_per_atom": -0.723, "structure_is_from": "Alexandria"}, {"formula": "BaRh", "space_group": "R-3m", "share_of_atoms": 0.3, "formation_energy_eV_per_atom": -0.223, "structure_is_from": "Alexandria"}], "energy_above_that_mixture_meV_per_atom": 68}, "structure": {"cell": {"a": 7.853, "c": 21.724}, "sites": [["Ba", "9b", 0.0049, 0.3534, 0], ["Ba", "9b", 0.0128, 0.6359, 0.5037], ["Rh", "3a", 0, 0, 0.2421], ["Rh", "3a", 0, 0, 0.7395], ["Pt", "3a", 0, 0, 0.9307], ["Au", "3a", 0, 0, 0.4334]], "relaxed_in": "r²SCAN", "before_relaxation": {"source": "a calculated one from the Alexandria database", "space_group": "R3", "cell": {"a": 7.927, "c": 22.027}, "sites": [["Ba", "9b", 0.0029, 0.348, 0], ["Ba", "9b", 0.0104, 0.639, 0.5036], ["Rh", "3a", 0, 0, 0.2495], ["Rh", "3a", 0, 0, 0.7454], ["Pt", "3a", 0, 0, 0.9274], ["Au", "3a", 0, 0, 0.43]]}}, "notes_on_the_results": {"notes": ["No lower state came from starting with parallel spins."]}, "run_times": {"relaxation_and_ground_state": ["The learned potential PET-MAD, first guess at the structure, which DFT may not use (10 atoms): 16 s on 4 vCPUs (AMD EPYC).", "Our DFT code, r²SCAN single point, 4 runs (10 atoms): from 26 s to 95 s (both of those: 98 k-points, spin-polarised, light settings) on 4 vCPUs, summing to 3.2 min.", "Our DFT code, r²SCAN relaxation, 2 runs (10 atoms): 14 s (245 k-points, 3 steps) and 15 s (100 k-points, 6 steps) on 16 vCPUs (AMD EPYC).", "Our DFT code, r²SCAN single point with band energies (10 atoms, 5×5×5 k-mesh, bands at 112 k-points): 22 s on 16 vCPUs (AMD EPYC).", "Our DFT code, r²SCAN single point with density of states (10 atoms, 4×4×4 k-mesh, 8×8×8 k-mesh for the density of states): 15 s on 16 vCPUs (AMD EPYC).", "Our DFT code, r²SCAN+SOC single point with density of states (10 atoms, 4×4×4 k-mesh, 8×8×8 k-mesh for the density of states): 46 s on 16 vCPUs (AMD EPYC).", "Together these used 44 vCPU-minutes."]}}